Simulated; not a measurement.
{"formula": "Np2O5", "space_group": "C2/c", "property": "a calculation that gave no result", "of": {"calculation": "the electrons' response", "settings": {"functional": "hse06"}}, "method": {"name": "the electrons' response in HSE06, for the crystal as relaxed in r²SCAN", "program": "dft"}, "notes": ["The remaining notes are on the crystal's structure and ground state.", "A measured crystal that otherwise matches it is reported with a distortion to a lower symmetry, which the calculated one lacks.", "A partly filled 5f shell has several states in r²SCAN, and a calculation can end in one that is up to 0.1 eV per atom above the lowest, with another gap and another ranking of the magnetic orders.", "The ground state's moments on neptunium are the spins alone, without the orbital moments that spin–orbit coupling brings. The real moments on neptunium, and their order, may be quite different, or they may vanish.", "r²SCAN puts the filled 5f levels of neptunium too high and the empty ones too low, so the real gap may be much wider than r²SCAN's, as it was by 1.5 to 2 eV in our tests of three dioxides.", "With spin–orbit coupling a gap in r²SCAN is usually too narrow, so it needn't be nearer the real one than the gap without.", "r²SCAN can choose the wrong magnetic order, or give one to a crystal that really has none."], "caution": "The crystal's structure or ground state is in some doubt; see the notes after the results.", "structure": {"cell": {"a": 9.348, "b": 6.625, "c": 8.14, "beta": 116.15}, "sites": [["Np", "4a", 0, 0, 0], ["Np", "4e", 0, 0.459, 0.25], ["O", "4e", 0, 0.1007, 0.25], ["O", "8f", 0.0101, 0.294, 0.9669], ["O", "8f", 0.2226, 0.4639, 0.3558]], "relaxed_in": "r²SCAN", "starting_structure": "a measured one from the Crystallography Open Database"}, "ground_state": {"method": "r²SCAN", "program": "dft", "energy_above_hull_meV_per_atom": 0, "magnetic_order": "antiferromagnetic"}, "notes_on_the_results": {"notes": ["The electrons did not reach self-consistency.", "The remaining notes are on the crystal's structure and ground state.", "The crystal's relaxation began in space group P2/c with 28 atoms in the primitive cell, and ended within 0.03 Å of the higher symmetry of space group C2/c.", "The ground state's band edges weren't searched for again with spin–orbit coupling, so its gap with that may be too wide."]}, "run_times": {"this_calculation": ["HSE06 single point, with its SCF unconverged, 2 runs (56 atoms, 12 k-points, spin-polarised): 21 to 25 min each on 16 vCPUs (Intel Xeon)."]}}